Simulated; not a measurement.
{"formula": "WSe2", "space_group": "P6_3/mmc", "property": "point defect", "of": {"defect": "interstitial W"}, "method": {"name": "DD-RSH-CAM supercell at one k-point, with the atoms relaxed from where r²SCAN+rVV10 left them after a search in PBEsol, and corrected for its size, with r²SCAN+rVV10's changes of energy in a larger supercell of 114 atoms", "program": "VASP 6.6.1, with our DFT code for the band gap and the permittivities, and pydefect 0.10.1 for the correction", "known_error": "This sort of defect wasn't checked systematically, but donors' levels deeper than 0.1 eV were 0.4 eV from measured ones on average, and anion vacancies' 0.2 eV; those tests had no larger supercell and no relaxation in the hybrid."}, "notes": ["Charges from +5 to −2 were calculated, in a supercell of 54 atoms whose images lie 9.9 Å apart. There, at one mean-value k-point, away from Γ, VASP relaxed 30 defect structures with PBEsol, and then, with r²SCAN+rVV10, the best at each charge that the defect held. A relaxation stops, often at its first step in the second functional, once it is predicted to gain under 4 meV more in the first or 8 meV in the second, and that gain is counted. One that runs out of steps may have up to 50 meV left. The size correction (after Kumagai and Oba) uses a static permittivity of 6.4 to 14.6 by axis.", "Each charge's spin was chosen in PBEsol, at a k-point that splits degenerate levels, so a higher one may be the true one. Only the nearest neighbours are listed, so longer bonds may be left out.", "The remaining notes are on the crystal's structure and ground state.", "The gap in r²SCAN+rVV10 is typically 20 to 30% too narrow, by our tests."], "caution": "Some of these results are doubtful; see the notes after them.", "structure": {"cell": {"a": 3.3, "c": 13.149}, "sites": [["W", "2c", "1/3", "2/3", 0.25], ["Se", "4f", "1/3", "2/3", 0.6233]], "relaxed_in": "r²SCAN+rVV10", "starting_structure": "a measured one from the Crystallography Open Database"}, "values": {"host_band_gap_eV": 1.52, "stable_charges": null, "transition_levels": [{"charges": "+3/+1", "above_valence_band_eV": null, "below_conduction_band_eV": null}, {"charges": "+1/-1", "above_valence_band_eV": null, "below_conduction_band_eV": null}, {"charges": "-1/-2", "above_valence_band_eV": 1.36, "below_conduction_band_eV": 0.16}]}, "ground_state": {"method": "r²SCAN+rVV10", "program": "our DFT code", "energy_above_hull_meV_per_atom": 0, "magnetic_order": "none"}, "notes_on_the_results": {"notes": ["VASP then relaxed the perfect cell and seven of the defect's structures in DD-RSH-CAM, on the same lattice but without dispersion forces. The perfect cell's atoms moved by up to 0.02 Å, which gained 0.21 eV, and the defect's structures were given the same moves beforehand. The valence-band top is the perfect cell's highest level, moved by r²SCAN's step from its k-point to the true top. The gap of 1.52 eV is DD-RSH-CAM's by our DFT code on r²SCAN's structure, plus the 0.02 eV by which relaxing widened it at the cell's k-point. These values leave out spin–orbit coupling, which narrows the ground state's gap by 0.08 eV. DD-RSH-CAM's share of exact exchange falls from 100% at short range to 8% at long range, which is the inverse of the crystal's electronic permittivity, and is half way between at 0.4 Å. Where a band edge is made of d levels whose shell isn't full, DD-RSH-CAM's gap can be far too wide: by 1 to 3 eV in the monoxides from MnO to NiO (Liu et al., 2020, J. Phys.: Condens. Matter 32, 015502). In our tests it is 0.7 eV too wide in TiO₂, whose shell is empty, and in LiCoO₂, whose cobalt has no moment, it is 6.5 eV where HSE06 gives 4.2.", "The study in r²SCAN has these doubts. The closed shell at a charge of +2 came out unstable beside a stable open one, from whose structure it wasn't started. So a lower form or spin of it may have been missed, and its energy and levels aren't settled. The closed shell at a charge of 0 came out unstable beside a stable open one, from whose structure it wasn't started. So a lower form or spin of it may have been missed, and its energy and levels aren't settled. That charge may be the lowest in mid-gap, so the energy there isn't settled. The hybrid started only from its structures, so a level beside a charge of +2 and 0 isn't settled here either.", "With r²SCAN+rVV10, VASP also relaxed the states that are stable or nearly so in a larger supercell, of 114 atoms whose images lie 14.4 Å apart, and corrected them likewise. That changed their energies by +0.40 eV at +3, +0.09 eV at +2, +0.17 eV at +1, −0.04 eV at 0, −0.32 eV at −1 and −0.42 eV at −2. DD-RSH-CAM wasn't run in that cell, and its energies at those charges are given the same changes. A still larger cell might move a level by up to as much again, either way.", "As the Fermi level rises through the gap, the defect's charge seems to go from +3 to +1, then −1, then −2. (+3/+1) isn't settled, and came out 0.70 eV above the valence-band top and 0.81 eV below the conduction-band bottom. It takes more than one electron at once (negative U), and there the charge +2 lies 0.53 eV higher. (+1/−1) isn't settled, and came out 0.93 eV above the valence-band top and 0.59 eV below the conduction-band bottom. It takes more than one electron at once (negative U), and there the charge 0 lies 0.19 eV higher. (−1/−2) lies 1.36 eV above the valence-band top and 0.16 eV below the conduction-band bottom.", "Counting from the valence-band top, the study from r²SCAN+rVV10's energies, in HSE06's gap of 1.5 eV, has (+3/+1) at 0.49 eV; (+1/−1) at 0.87 eV; (−1/−2) at 1.26 eV. That puts (+3/+1) 1.01 eV, (+1/−1) 0.63 eV and (−1/−2) 0.25 eV below HSE06's conduction-band bottom. Not all of that study's levels are settled.", "At a charge of +3, with three unpaired electrons and 79% of the atoms' spin on one W, it has 6 Se at 2.57 Å. At a charge of +1, with one unpaired electron and 51% of the atoms' spin on one W, it has 3 Se at 2.24 to 2.54 Å and 2 W at 2.50 Å, and one Se atom has moved 1.2 Å away from it. At a charge of −1, with one unpaired electron and 72% of the atoms' spin on four W, it has 1 W at 2.27 Å and 4 Se at 2.37 to 2.73 Å, and 2 Se atoms have moved 0.8 Å away from it. At a charge of −2, it has 1 W at 2.23 Å and 3 Se at 2.38 to 2.72 Å, and 3 Se atoms have moved 0.6 to 0.7 Å away from it.", "At a charge of 0 it can rearrange, but the best such structure that was found misses being stable by 0.19 eV where it comes nearest: it has 4 Se at 2.33 to 2.39 Å.", "The defect's own relaxation in DD-RSH-CAM gained 0.06 eV at +4, 0.00 eV at +3, 0.01 eV at +2, 0.02 eV at +1, 0.02 eV at 0, 0.02 eV at −1 and 0.03 eV at −2.", "The following capture's numbers are only for information, and aren't settled, since one of its two states isn't counted as stable. At a charge of 0 the defect can capture an electron from the conduction-band bottom, which frees 0.78 eV. The atoms then rearrange, by 51.5 amu^½ Å in mass-weighted distance, and give 0.22 eV to phonons, so the emission peaks at 0.56 eV. An atom moves by 1.5 Å or more, so that distance is too long if a like site lies nearer. By the forces that set off that motion, the phonons' mean energy is 10 meV, and so the Huang–Rhys factor is 23. That makes the band 0.11 eV wide at half its height in the cold, and 0.25 eV at 300 K. The two states' parabolas cross 0.36 eV up, which is the classical barrier to capture without light. Any error in DD-RSH-CAM's gap passes into these energies. This capture is at the level (0/−1), 0.74 eV above the valence-band top and 0.78 eV below the conduction-band bottom. That isn't among the levels above, since the state at a charge of 0 misses being stable by 0.19 eV where it comes nearest. In that state, it has 4 Se at 2.33 to 2.39 Å.", "Where W has a partly filled d or f shell, its levels are less sure, since its starting structures and spins are r²SCAN's, and a hybrid too can misplace such a shell. That near the conduction-band bottom, and at so high a charge, (−1/−2) may not lie in the gap at all, given the error of the correction for the cell's size."]}, "run_times": {"this_property": ["Our DFT code, r²SCAN DFPT permittivity and Born charges with their ground state (6 atoms, 128 k-points, 128-point k-mesh for the density and further k-points of its own for the field's response): 41 s on 4 vCPUs (Intel Xeon).", "Our DFT code, RPA@r²SCAN dielectric matrix at one q-point with its ground state (6 atoms, 9 k-points, 1,113 empty bands, 150 eV screening cutoff): 21 s on 16 vCPUs (Intel Xeon).", "Our DFT code, DD-RSH-CAM single point (6 atoms, 128 k-points): 33 s on 16 vCPUs (Intel Xeon).", "Our DFT code, DD-RSH-CAM's screened stand-in single point with band energies (6 atoms, 128 k-points, bands at 3 k-points): 23 s on 16 vCPUs (AMD EPYC).", "Our DFT code, r²SCAN single point, 2 runs (6 atoms): 4 s (363 k-points) and 6 s (98 k-points) on 4 vCPUs.", "Our DFT code, r²SCAN single point with band energies, 3 runs (6 atoms): from 4 s (98 k-points, bands at 27 k-points) to 15 s (243 k-points, bands at 4 k-points) on 4 vCPUs, summing to 28 s.", "Our DFT code, HSE06 single point with band energies (6 atoms, 128 k-points, bands at 3 k-points): 21 s on 16 vCPUs (AMD EPYC).", "Our DFT code, r²SCAN DFPT Γ-point phonons, permittivity and Born charges with their ground state (6 atoms, 128 k-points, 128-point k-mesh for the density and further k-points of its own for the field's response): 44 s on 4 vCPUs (AMD EPYC 9R45).", "pydefect, finite-size charge corrections, 45 runs: 2 to 4 s each on 4 vCPUs, summing to 1.8 min.", "Its runs, timed or not, include those on the perfect crystal, and the semilocal search for the defect's structures."]}}